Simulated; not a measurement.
{"formula": "PdSe", "space_group": "P4_2/mbc", "property": "Bader charges", "method": {"name": "r²SCAN, with Bader's analysis of the density", "program": "our DFT code", "known_error": "In our tests on over 100 crystals, our DFT code's and VASP's mean charges of an element differed by 0.01 e in the median, and by about 0.3 e at most, in perchlorates, where our DFT code's match a calculation with all the electrons."}, "notes": ["A Bader charge is not an oxidation state: in a salt it's usually smaller, and in an alloy it also counts how the atoms share the space.", "Our own script averages the atoms' charges, and gives any maximum of the density on a bond between two like atoms of a non-metal or metalloid to those atoms."], "caution": "The crystal's structure or ground state is in some doubt; see the notes after the results.", "structure": {"cell": {"a": 11.688, "c": 7.057}, "sites": [["Pd", "8g", 0.1128, 0.6128, 0.25], ["Pd", "8h", 0.0448, 0.1303, 0], ["Pd", "8h", 0.2314, 0.3578, 0], ["Se", "8g", 0.4036, 0.9036, 0.25], ["Se", "16i", 0.1103, 0.823, 0.2245]], "relaxed_in": "r²SCAN", "starting_structure": "a measured one from the Crystallography Open Database"}, "values": {"mean_charges_e": {"Pd": 0.21, "Se": -0.21}, "mean_basin_volumes_Å3": {"Pd": 19.1, "Se": 21.0}}, "ground_state": {"method": "r²SCAN", "program": "our DFT code", "energy_above_hull_meV_per_atom": 0, "magnetic_order": "none"}, "notes_on_the_results": {"notes": ["The remaining notes are on the crystal's structure and ground state.", "In r²SCAN, a gap as narrow as this crystal's is often half the real one, or less."]}, "run_times": {"this_property": ["Our DFT code, r²SCAN single point with Bader charges (48 atoms, 54 k-points): 81 s on 16 vCPUs (AMD EPYC)."]}}